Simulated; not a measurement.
{"formula": "SrCaN", "space_group": "P2_1/m", "property": "electric field gradients and quadrupole couplings", "method": {"name": "r²SCAN+rVV10", "program": "dft", "known_error": "In our tests on 74 crystals, 83 quadrupole couplings of various elements lay typically 10% from the measured ones, and within 25% four times in five, though small ones can be far off."}, "notes": ["The gradients are for atoms at rest. Vzz is the tensor's principal value of largest size. A coupling is the size of eQVzz/h, for the isotope's tabulated quadrupole moment Q (Stone, IAEA, INDC(NDS)-0833, 2021)."], "caution": "Some of these results are doubtful; see the notes after them.", "structure": {"cell": {"a": 6.412, "b": 3.695, "c": 7.203, "beta": 110.77}, "sites": [["Sr", "2e", 0.0004, 0.25, 0.293], ["Ca", "2e", 0.4881, 0.25, 0.6801], ["N", "2e", 0.7402, 0.25, 0.4982]], "relaxed_in": "r²SCAN+rVV10", "starting_structure": "a calculated one from the Alexandria database"}, "values": {"sites": {"Sr": {"Vzz_1e21_V_per_m2": 2.52, "asymmetry": 0.46, "isotope": "87Sr", "quadrupole_coupling_size_MHz": 18.6, "highest_NQR_line_MHz": 3.04}, "Ca": {"Vzz_1e21_V_per_m2": 1.54, "asymmetry": 0.73, "isotope": "43Ca", "quadrupole_coupling_size_MHz": 1.52, "highest_NQR_line_MHz": 0.307}, "N": {"Vzz_1e21_V_per_m2": 1.13, "asymmetry": 0.06, "Vzz_axis": "at 60° to its shortest bond (to Ca)", "isotope": "14N", "quadrupole_coupling_size_MHz": 0.559, "highest_NQR_line_MHz": 0.427}}}, "ground_state": {"method": "r²SCAN+rVV10", "program": "dft", "energy_above_hull_meV_per_atom": 10, "magnetic_order": "none"}, "notes_on_the_results": {"notes": ["By Löwdin's projections, N's p orbital along the axis of Vzz holds 1.41 electrons, and the two across it 1.44 each on average. These counts move charge from anions to cations, so they compare only between sites with like neighbours, and to about 0.03 electron. In our tests an imbalance of under 0.2 electron followed the gradient poorly.", "At Sr and Ca, a coarser mesh of k-points may change the gradient by up to a quarter, or by 0.04 × 10²¹ V/m² where it is small."]}, "run_times": {"this_property": ["r²SCAN+rVV10 single point with electric field gradients, 2 runs (6 atoms): 12 s (1,260 k-points) and 18 s (2,420 k-points) on 16 vCPUs (AMD EPYC).", "r²SCAN+rVV10 single point (6 atoms, 560 k-points): 12 s on 16 vCPUs (AMD EPYC).", "Together these used 11 vCPU-minutes."]}}